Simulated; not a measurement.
{"formula": "Tl3CuTe2Se6", "space_group": "C2/m", "property": "orbital make-up of the electronic states", "method": {"name": "r²SCAN+rVV10, with Löwdin's projections of the states", "program": "our DFT code", "known_error": "In our tests on 61 crystals, our DFT code and VASP agreed within 0.05 eV on a centre and 1 point on a share nine times in ten, but another choice of orbitals often changes a share by 10 to 60% of itself, and typically moves a centre by 0.1 eV, or by 0.3 for an early metal's d and 0.7 for a metal's p."}, "notes": ["Our DFT code projects the states on free atoms' orbitals, made orthogonal by Löwdin's method, and our own script averages over energy, so counts and shares are approximate.", "A shell's centre is the mean energy of the middle 80% of its filled states, over all its element's atoms, and its marks are the means around their 10% and 90% points. Its count includes its share of the bonds, so a formally empty shell has one too.", "Energies are from the Fermi level, and states are counted down to −12 eV, or −17 for Tl 6s, Tl 6p, Te 5s, Te 5p and Se 4p. A shell may have gaps between its marks, so its centre is a mean and needn't be a level. Weight in a distant band can pull a mark far out, and the centre too.", "Densities of states are of both spins, and are converged to about 5%, except beside narrow peaks and in dips. Those at the Fermi level are averaged over about 0.1 eV, so beside a steep edge they take in its tail.", "The rest of the states lies in shells that aren't named, such as most elements' outer s, or in no orbital, as between the atoms. Most metals' empty p shells aren't projected on, so their neighbours' counts and shares take in part of that weight.", "These states are calculated without spin–orbit coupling, which would split Se 4p, Te 5p and Tl 6p.", "The remaining notes are on the crystal's structure and ground state.", "r²SCAN+rVV10 puts Cu's and Ag's filled d levels too high, so such a compound's gap is typically 0.6 to 1.1 eV too narrow, and can close."], "values": {"filled_shells": {"Tl 6s": {"electrons_per_atom": 1.8, "centre_eV": -5.29, "lower_mark_eV": -6.8, "upper_mark_eV": -1.5}, "Tl 6p": {"electrons_per_atom": 1.1, "centre_eV": null, "lower_mark_eV": null, "upper_mark_eV": -0.9}, "Cu 3d": {"electrons_per_atom": 9.7, "centre_eV": -1.78, "lower_mark_eV": -3.0, "upper_mark_eV": -0.5}, "Te 5s": {"electrons_per_atom": 2.0, "centre_eV": -11.99, "lower_mark_eV": -15.2, "upper_mark_eV": -4.3}, "Te 5p": {"electrons_per_atom": 3.3, "centre_eV": null, "lower_mark_eV": null, "upper_mark_eV": -2.5}, "Se 4p": {"electrons_per_atom": 4.5, "centre_eV": -3.21, "lower_mark_eV": -6.3, "upper_mark_eV": -1.0}}, "states_at_the_fermi_level_per_eV_per_atom": 0.055, "mean_states_per_eV_per_atom_in_ranges_from_the_fermi_level": {"−1.5 to 0 eV": 0.52, "−0.3 to 0 eV": 0.29, "0 to 0.3 eV": 0.05, "0 to 1.5 eV": 0.46}, "shares_at_the_fermi_level_percent": {"Se 4p": 49, "Cu 3d": 23, "Te 5p": 9, "Tl 6s": 8, "Tl 6p": 5, "the rest": 5}, "states_at_the_fermi_level_per_eV_per_atom_of_its_element": {"Tl 6s": 0.017, "Tl 6p": 0.012, "Cu 3d": 0.15, "Te 5s": 0.001, "Te 5p": 0.031, "Se 4p": 0.054}}, "structure": {"cell": {"a": 7.027, "b": 12.141, "c": 7.715, "beta": 107.57}, "sites": [["Tl", "2a", 0, 0, 0], ["Tl", "4g", 0, 0.3282, 0], ["Cu", "2d", 0, 0.5, 0.5], ["Te", "4h", 0, 0.1652, 0.5], ["Se", "4i", 0.2532, 0, 0.7021], ["Se", "8j", 0.2244, 0.3431, 0.7043]], "relaxed_in": "r²SCAN+rVV10", "starting_structure": "a calculated one from the Alexandria database"}, "ground_state": {"method": "r²SCAN+rVV10", "program": "our DFT code", "energy_above_hull_meV_per_atom": 54, "magnetic_order": "none"}, "notes_on_the_results": {"notes": ["Part of Tl 6p lies far down, among the s bands, which pull its lower mark down to −13.9 eV, and can pull its centre too, which comes out at −5.19 eV, so neither is given as a value.", "Part of Te 5p lies far down, among the s bands, which pull its lower mark down to −10.1 eV, and can pull its centre too, which comes out at −5.01 eV, so neither is given as a value.", "Within 1.5 eV of the Fermi level the density of states, per eV and atom and averaged over about 0.1 eV, is highest (0.78) at −0.35 eV. It stays above half of that from −0.68 to −0.18 eV. Within 1.5 eV of the Fermi level it is lowest (0.035) at +0.10 eV."]}, "run_times": {"this_property": ["Our DFT code, r²SCAN+rVV10 single point with density of states (12 atoms, 180 k-points, 1,089-point k-mesh for the density of states): 83 s on 16 vCPUs (Intel Xeon)."]}}